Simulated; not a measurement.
{"formula": "Er5Sb3", "space_group": "P6_3/mcm", "property": "plasma frequency and Fermi velocity", "method": {"name": "r²SCAN+rVV10", "program": "Our DFT code and BoltzTraP2 26.3.1", "known_error": "In our tests on 28 metals, its plasma frequencies missed the measured ones by 13% in the median and were mostly too high, most of all in the magnets Fe and FeSn, at 1.7 and 2.6 times the measured."}, "notes": ["BoltzTraP2 interpolated the bands from 768 irreducible k-points. The sums over the Fermi surface are at 300 K, without spin–orbit coupling. The plasma frequency is Drude's, unscreened. All electrons are taken to have one mean free path λ, which isn't calculated. Correlations that make electrons heavier are left out.", "These are the figures of the magnetic order that is given, and can change much with that order.", "The remaining notes are on the crystal's structure and ground state.", "Er is calculated as trivalent, with its 4f electrons held in the core, so their moment and levels are left out. Its PAW file is pslibrary's, regenerated with an added f projector that was set by agreement with VASP.", "The ground state's values with spin–orbit coupling are our DFT code's without it, plus the changes that VASP finds in r²SCAN, since our DFT code can't add it with our PAW files that hold 4f electrons in the core."], "caution": "The crystal's structure or ground state is in some doubt; see the notes after the results.", "structure": {"cell": {"a": 8.823, "c": 6.177}, "sites": [["Er", "4d", "1/3", "2/3", 0], ["Er", "6g", 0.2471, 0, 0.25], ["Sb", "6g", 0.6118, 0, 0.25]], "relaxed_in": "r²SCAN+rVV10", "starting_structure": "a calculated one from the Materials Project"}, "values": {"plasma_frequency_eV": 2.75, "rms_fermi_velocity_1e5_m_per_s": 3.34, "resistivity_times_mean_free_path_1e-16_ohm_m2": 24.1, "lowest_plasma_frequency_eV": 2.28, "highest_plasma_frequency_eV": 3.5, "resistivity_times_mean_free_path_along_best_axis_1e-16_ohm_m2": 16.2, "resistivity_times_mean_free_path_along_worst_axis_1e-16_ohm_m2": 31.9, "spin_polarisation_of_current_percent": 11}, "ground_state": {"method": "r²SCAN+rVV10", "program": "our DFT code", "energy_above_hull_meV_per_atom": 0, "magnetic_order_without_4f_moments": "ferromagnetic", "kind_of_order_is_decided_in_this_method": false}, "notes_on_the_results": {"notes": ["The plasma frequency is 2.28 eV in the ab plane and 3.50 along c, with a root mean square of 2.75.", "The resistivity times λ is 31.9 × 10⁻¹⁶ Ω m² in the ab plane and 16.2 along c, with a harmonic mean of 24.1.", "The mean plasma frequency is 2.04 eV for the majority spin and 1.83 eV for the minority spin, which add in squares. In these sums the two spins have 0.30 and 0.37 states per eV and atom, with root-mean-square velocities of 3.73 and 2.99 × 10⁵ m/s. With one relaxation time, the current's spin polarisation is 11%, in favour of the majority spin.", "The remaining notes are on the crystal's structure and ground state.", "The magnetic order is undecided, since a rougher run with opposed spins, which are slight within the atomic spheres, ended near or below parallel spins and wasn't followed up. DFT often gives a metal weak moments, outside its 4f shells, that the real one lacks, so this one's may not be real."]}, "run_times": {"this_property": ["Our DFT code, r²SCAN+rVV10 single point with band energies, 10 runs (16 atoms, 288 k-points, spin-polarised): from 40 s (bands at 30 k-points) to 1.7 min (bands at 320 k-points) on 16 vCPUs (AMD EPYC), summing to 13 min.", "BoltzTraP2, band interpolation and Boltzmann transport, 5 runs (16 atoms, 16 bands): from 4 s (30 irreducible k-points) to 15 s (768 irreducible k-points) on 4 vCPUs (AMD EPYC), summing to 34 s.", "Together these used 3.5 vCPU-hours."]}}